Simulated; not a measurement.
{"material": "MoNi₄ on AlGaN₂(0001)", "family": "contacts to nitride semiconductors", "design": {"semiconductor": "AlGaN2", "face": "(0001)", "contact": "MoNi4"}, "name": "MoNi₄ on AlGaN₂(0001)", "semiconductor": "AlGaN2", "semiconductor_face": "(0001)", "contact": "MoNi4", "contact_structure": "relaxed from COD 1523776", "contact_space_group": "I4/m", "spin": "none, so any magnetic order is left out", "terminating_element": null, "segregated_element": null, "method": "Periodic cells of alternating semiconductor and contact, each with two interfaces and its own orientation of the contact, which takes the strain. The learned potential PET-MAD chose each cell's endings and arrangement. Our DFT code then relaxed all but the semiconductor's middle in r²SCAN (PAW, 480 eV). A barrier joins r²SCAN's Fermi level to the bulk's HSE06 band edges through the electrostatic potential in that middle, with spin–orbit coupling in the valence edge. It is the named face's, and the interface energy is the mean of that face's and the opposite one's. The interface energy is against the bulk semiconductor and the strained contact, whose strain energy is the learned potential's, at the chemical potentials given, which are in the middle of any range that is left free, and against the pure element for any added atoms. That with no reservoir has each cell at the potentials that favour it least, of those that the two crystals allow with the difference between the two mixed elements held as given. A relaxation has settled once its forces are under 0.12 eV/Å and the next step promises under 0.03 eV, or once they are under 0.35 eV/Å and two steps have gained under 0.03 eV.", "check_against_measurements": {"summary": "This method failed its comparison with measurements on such contacts. Against published electron barriers of 13 contacts on GaN and AlN, it was 1.16 eV off (root mean square), though studies of n-type and p-type layers differ by more than that among themselves. Within one study, the difference between two contacts was 1.00 eV off, which is worse than the 0.42 eV of predicting none. AlGaN₂, BN, most compounds and interface energies are unchecked. That comparison came before the search was made to favour stoichiometric faces, and a rerun of most of its cases was still worse than predicting none. The calculated gaps of GaN and AlN are 3.15 and 5.61 eV, against a measured 3.43 (Liu et al., MRS Proceedings) and 6.02 (Physical Review B 82, 075208, 2010). So these values are this method's, and aren't known to be a real contact's.", "properties": {}}, "notes": ["across this face the ordered alloy is a stack of pure planes, and each face is tried with only three of its four endings, so which parent compound's layer the contact meets, and a surplus of up to a plane, needn't be a preference", "on this polar face the barrier is rough, as the potential's slope in the semiconductor's middle is followed in a straight line to the face", "every interface is clean and at 0 K; the search lets the outer 3 to 4 Å of each crystal mix, which for a reactive metal can take up most or all of the contact, as that may be only 11 Å thick", "the search is short and can miss the lowest arrangement, and the barriers have no image lowering or band bending", "the k-mesh is shifted to leave out the zone's centre, so states at a band's very edge aren't sampled; a negative barrier means that the Fermi level lies in the band, and its size is rough", "VASP supplied the band edges' small steps from the k-mesh to the true extrema, and the spin–orbit shift", "the two mixed elements' chemical potentials differ as the energies of formation of AlN and GaN do, or as nearly as the contact allows", "in choosing the cells, any more or less N than a stoichiometric face has was priced at whichever end of the semiconductor's range of chemical potentials favours it least", "AlGaN₂ is an ordered crystal, which stands for the alloy with equal parts", "the search could add or remove outer atoms, so the element that meets the contact needn't be the one that usually ends this face"], "electron_barrier_eV": 2.12, "hole_barrier_eV": 2.06, "hse06_band_gap_eV": 4.18, "interface_energy_J_per_m2": 2.07, "interface_energy_with_no_reservoir_J_per_m2": 2.08, "values_are": "means over the cells", "cells_without_a_result": 0, "barrier_standard_error_eV": 0.16, "barrier_standard_error_is": "from the 0.27 eV by which such a contact's cells usually scatter", "chemical_potentials_against_the_elements_eV": {"Al": -2.6, "Ga": -0.65, "N": -0.65, "Mo": -0.09, "Ni": -0.02}, "cells": [{"contact_face": "(110)", "contact_strains_percent": [3.7, -6.4], "area_angstrom2": 68.5, "formula": "Al32Ga40Mo20N72Ni73", "electron_barrier_eV": 2.1, "hole_barrier_eV": 2.08, "interface_energy_J_per_m2": 2.4, "rough_electron_barrier_at_the_opposite_face_eV": 1.47, "k_mesh": [4, 4, 1], "largest_force_eV_per_angstrom": 0.067, "relaxation_settled": true, "thickest_mixed_layer_angstrom": 0.0, "contact_atoms": 93, "contact_atoms_over_3.6_angstrom_from_the_semiconductors": 66, "structure_from_the_learned_potential": {"lattice_angstrom": [[6.291, 0.0, 0.0], [0.0, 10.896, 0.0], [-1.966, -2.604, 38.817]], "species": ["Ni", "Ni", "Ni", "Ni", "Ni", "Ni", "Ni", "Ni", "Ni", "Ni", "Ni", "Ni", "Ni", "Ni", "Ni", "Mo", "Mo", "Mo", "Mo", "Mo", "Ni", "Ni", "Ni", "Ni", "N", "N", "N", "N", "N", "N", "N", "N", "Ga", "Ga", "Ga", "Ga", "Ga", "Ga", "Ga", "Ga", "N", "N", "N", "N", "N", "N", "N", "N", "Al", "Al", "Al", "Al", "Al", "Al", "Al", "Al", "N", "N", "N", "N", "N", "N", "N", "N", "Ga", "Ga", "Ga", "Ga", "Ga", "Ga", "Ga", "Ga", "N", "N", "N", "N", "N", "N", "N", "N", "Al", "Al", "Al", "Al", "Al", "Al", "Al", "Al", "N", "N", "N", "N", "N", "N", "N", "N", "Ga", "Ga", "Ga", "Ga", "Ga", "Ga", "Ga", "Ga", "N", "N", "N", "N", "N", "N", "N", "N", "Al", "Al", "Al", "Al", "Al", "Al", "Al", "Al", "N", "N", "N", "N", "N", "N", "N", "N", "Ga", "Ga", "Ga", "Ga", "Ga", "Ga", "Ga", "Ga", "N", "N", "N", "N", "N", "N", "N", "N", "Al", "Al", "Al", "Al", "Al", "Al", "Al", "Al", "N", "N", "N", "N", "N", "N", "N", "N", "Ga", "Ga", "Ga", "Ga", "Ga", "Ga", "Ga", "Ga", "Ni", "Ni", "Ni", "Ni", "Ni", "Ni", "Ni", "Ni", "Ni", "Mo", "Mo", "Mo", "Mo", "Mo", "Ni", "Ni", "Ni", "Ni", "Ni", "Ni", "Ni", "Ni", "Ni", "Ni", "Ni", "Ni", "Ni", "Ni", "Ni", "Ni", "Ni", "Ni", "Ni", "Ni", "Mo", "Mo", "Mo", "Mo", "Mo", "Ni", "Ni", "Ni", "Ni", "Ni", "Ni", "Ni", "Ni", "Ni", "Ni", "Ni", "Ni", "Ni", "Ni", "Ni", "Ni", "Ni", "Ni", "Ni", "Ni", "Mo", "Mo", "Mo", "Mo", "Mo", "Ni", "Ni", "Ni", "Ni", "Ni"], "cartesian_positions_angstrom": [[1.35, 1.477, -15.241], [2.598, 5.845, -15.188], [0.081, 8.026, -15.176], [5.114, 3.668, -15.183], [3.805, 10.223, -15.172], [6.052, 10.386, -14.383], [2.335, 8.236, -14.35], [4.855, 6.054, -14.346], [3.594, 1.713, -14.362], [1.104, 3.882, -14.333], [5.953, 1.914, -13.667], [4.609, 8.491, -13.614], [2.024, 10.683, -13.599], [0.868, 6.299, -13.582], [3.354, 4.126, -13.588], [0.642, 8.698, -12.723], [5.751, 4.47, -12.678], [3.059, 6.284, -12.679], [4.176, 0.057, -12.677], [1.819, 2.246, -12.646], [4.292, 2.512, -12.166], [0.2, 0.144, -12.095], [5.383, 6.9, -12.02], [2.983, 8.719, -11.952], [6.141, 5.387, -10.726], [3.032, 5.541, -10.65], [1.581, 2.678, -10.631], [3.312, 10.834, -10.596], [1.552, 8.247, -10.594], [4.728, 8.106, -10.464], [4.684, 2.755, -10.366], [0.079, 0.024, -10.273], [1.514, 4.536, -10.029], [4.574, 4.585, -9.87], [3.149, 1.747, -9.849], [1.687, 10.028, -9.828], [6.282, 1.866, -9.824], [0.058, 7.26, -9.827], [4.815, 9.927, -9.798], [3.12, 7.272, -9.797], [1.546, 4.539, -8.016], [4.678, 4.568, -7.924], [0.024, 7.247, -7.908], [3.129, 1.797, -7.899], [1.619, 9.984, -7.877], [3.131, 7.265, -7.878], [6.291, 1.841, -7.875], [4.74, 9.968, -7.856], [4.704, 2.733, -7.33], [0.026, 0.009, -7.317], [6.28, 5.429, -7.337], [1.568, 2.735, -7.327], [3.105, 5.442, -7.323], [4.725, 8.159, -7.297], [1.579, 8.182, -7.283], [3.171, 10.889, -7.278], [0.01, 0.004, -5.43], [3.155, 0.003, -5.408], [1.575, 2.736, -5.442], [-0.004, 5.44, -5.452], [4.712, 2.732, -5.442], [3.128, 5.444, -5.443], [1.568, 8.172, -5.415], [4.72, 8.161, -5.424], [4.73, 9.987, -4.75], [1.576, 9.994, -4.744], [-0.001, 1.823, -4.762], [4.709, 4.541, -4.759], [3.145, 1.824, -4.752], [1.564, 4.539, -4.748], [-0.0, 7.254, -4.748], [3.143, 7.26, -4.749], [4.718, 9.988, -2.798], [1.573, 9.988, -2.798], [0.0, 1.816, -2.798], [4.718, 4.54, -2.798], [3.145, 1.816, -2.798], [1.573, 4.54, -2.798], [0.0, 7.264, -2.798], [3.145, 7.264, -2.798], [0.0, 0.0, -2.226], [3.145, 0.0, -2.226], [1.573, 2.724, -2.226], [0.0, 5.448, -2.226], [4.718, 2.724, -2.226], [3.145, 5.448, -2.226], [1.573, 8.172, -2.226], [4.718, 8.172, -2.226], [0.0, 0.0, -0.334], [3.145, 0.0, -0.334], [1.573, 2.724, -0.334], [0.0, 5.448, -0.334], [4.718, 2.724, -0.334], [3.145, 5.448, -0.334], [1.573, 8.172, -0.334], [4.718, 8.172, -0.334], [4.718, 9.988, 0.334], [1.573, 9.988, 0.334], [0.0, 1.816, 0.334], [4.718, 4.54, 0.334], [3.145, 1.816, 0.334], [1.573, 4.54, 0.334], [0.0, 7.264, 0.334], [3.145, 7.264, 0.334], [4.718, 9.988, 2.3], [1.573, 9.988, 2.3], [0.0, 1.816, 2.3], [4.718, 4.54, 2.3], [3.145, 1.816, 2.3], [1.573, 4.54, 2.3], [0.0, 7.264, 2.3], [3.145, 7.264, 2.3], [0.0, 0.0, 2.872], [3.145, 0.0, 2.872], [1.573, 2.724, 2.872], [0.0, 5.448, 2.872], [4.718, 2.724, 2.872], [3.145, 5.448, 2.872], [1.573, 8.172, 2.872], [4.718, 8.172, 2.872], [0.001, 0.011, 4.767], [3.15, 0.005, 4.774], [1.566, 2.721, 4.778], [-0.006, 5.441, 4.768], [4.718, 2.725, 4.775], [3.147, 5.441, 4.766], [1.574, 8.174, 4.77], [4.723, 8.174, 4.763], [4.729, 9.99, 5.418], [1.57, 9.998, 5.415], [-0.009, 1.82, 5.449], [4.715, 4.536, 5.442], [3.145, 1.824, 5.432], [1.571, 4.542, 5.425], [0.0, 7.256, 5.416], [3.153, 7.258, 5.407], [3.164, 7.256, 7.363], [1.57, 4.543, 7.389], [4.747, 9.988, 7.386], [1.574, 10.002, 7.386], [3.142, 1.826, 7.412], [0.008, 7.248, 7.384], [4.711, 4.535, 7.423], [6.271, 1.821, 7.445], [1.595, 8.168, 7.88], [3.17, -0.005, 7.914], [4.726, 8.167, 7.932], [1.565, 2.742, 7.958], [6.292, 5.432, 7.968], [3.134, 5.452, 7.971], [0.008, 0.002, 7.992], [4.694, 2.736, 8.019], [1.625, 8.166, 9.752], [3.205, 10.865, 9.79], [4.744, 8.16, 9.827], [1.552, 2.763, 9.853], [3.104, 5.456, 9.871], [0.014, 5.416, 9.885], [0.025, 0.015, 9.947], [4.652, 2.758, 9.972], [0.091, 7.299, 10.404], [1.666, 9.935, 10.471], [3.001, 1.717, 10.524], [-0.0, 1.914, 10.563], [3.156, 7.246, 10.587], [4.708, 9.944, 10.632], [4.688, 4.634, 10.651], [1.582, 4.542, 10.66], [0.227, 0.082, 12.118], [4.319, 2.545, 12.184], [5.271, 6.584, 12.307], [2.906, 8.916, 12.342], [2.599, 0.47, 12.87], [1.349, 6.844, 12.892], [3.735, 4.803, 12.96], [0.228, 2.473, 12.987], [5.151, 9.052, 13.004], [6.167, 4.864, 13.684], [2.398, 2.834, 13.712], [4.843, 0.583, 13.745], [1.091, 9.283, 13.759], [3.58, 7.141, 13.848], [0.874, 0.767, 14.578], [4.682, 3.004, 14.583], [5.923, 7.331, 14.612], [3.37, 9.614, 14.653], [2.092, 5.203, 14.643], [3.098, 1.091, 15.409], [4.403, 5.36, 15.402], [5.629, 9.734, 15.443], [0.628, 3.182, 15.434], [1.842, 7.583, 15.469], [5.39, 1.24, 16.182], [0.348, 5.59, 16.2], [1.601, 9.974, 16.224], [2.891, 3.44, 16.191], [4.139, 7.799, 16.221], [3.856, 10.198, 17.047], [5.137, 3.628, 17.037], [0.089, 7.993, 17.062], [1.348, 1.452, 17.043], [2.619, 5.821, 17.038], [6.132, 10.405, 17.877], [1.119, 3.864, 17.866], [2.37, 8.228, 17.883], [3.627, 1.69, 17.864], [4.886, 6.039, 17.868], [5.902, 1.916, 18.694], [0.871, 6.267, 18.694], [2.119, 10.634, 18.704], [3.392, 4.094, 18.693], [4.64, 8.454, 18.703], [4.372, 10.845, 19.53], [5.643, 4.302, 19.523], [0.601, 8.657, 19.525], [1.864, 2.125, 19.525], [3.122, 6.477, 19.526], [0.36, 0.184, 20.32], [1.631, 4.533, 20.322], [2.882, 8.891, 20.317], [4.145, 2.358, 20.318], [5.398, 6.71, 20.32], [5.128, 9.096, 21.141], [0.106, 2.568, 21.153], [1.358, 6.917, 21.153], [2.614, 0.388, 21.149], [3.885, 4.74, 21.157], [1.12, 9.331, 21.952], [2.386, 2.793, 21.978], [3.624, 7.146, 21.98], [4.89, 0.614, 21.981], [6.159, 4.972, 21.979], [0.876, 0.842, 22.802], [2.14, 5.194, 22.812], [3.385, 9.554, 22.794], [4.657, 3.013, 22.812], [5.892, 7.369, 22.797]]}, "structure_relaxed_in_r2scan": {"lattice_angstrom": [[6.291, 0.0, 0.0], [0.0, 10.896, 0.0], [-1.954, -2.735, 38.859]], "species": ["Ni", "Ni", "Ni", "Ni", "Ni", "Ni", "Ni", "Ni", "Ni", "Ni", "Ni", "Ni", "Ni", "Ni", "Ni", "Mo", "Mo", "Mo", "Mo", "Mo", "Ni", "Ni", "Ni", "Ni", "N", "N", "N", "N", "N", "N", "N", "N", "Ga", "Ga", "Ga", "Ga", "Ga", "Ga", "Ga", "Ga", "N", "N", "N", "N", "N", "N", "N", "N", "Al", "Al", "Al", "Al", "Al", "Al", "Al", "Al", "N", "N", "N", "N", "N", "N", "N", "N", "Ga", "Ga", "Ga", "Ga", "Ga", "Ga", "Ga", "Ga", "N", "N", "N", "N", "N", "N", "N", "N", "Al", "Al", "Al", "Al", "Al", "Al", "Al", "Al", "N", "N", "N", "N", "N", "N", "N", "N", "Ga", "Ga", "Ga", "Ga", "Ga", "Ga", "Ga", "Ga", "N", "N", "N", "N", "N", "N", "N", "N", "Al", "Al", "Al", "Al", "Al", "Al", "Al", "Al", "N", "N", "N", "N", "N", "N", "N", "N", "Ga", "Ga", "Ga", "Ga", "Ga", "Ga", "Ga", "Ga", "N", "N", "N", "N", "N", "N", "N", "N", "Al", "Al", "Al", "Al", "Al", "Al", "Al", "Al", "N", "N", "N", "N", "N", "N", "N", "N", "Ga", "Ga", "Ga", "Ga", "Ga", "Ga", "Ga", "Ga", "Ni", "Ni", "Ni", "Ni", "Ni", "Ni", "Ni", "Ni", "Ni", "Mo", "Mo", "Mo", "Mo", "Mo", "Ni", "Ni", "Ni", "Ni", "Ni", "Ni", "Ni", "Ni", "Ni", "Ni", "Ni", "Ni", "Ni", "Ni", "Ni", "Ni", "Ni", "Ni", "Ni", "Ni", "Mo", "Mo", "Mo", "Mo", "Mo", "Ni", "Ni", "Ni", "Ni", "Ni", "Ni", "Ni", "Ni", "Ni", "Ni", "Ni", "Ni", "Ni", "Ni", "Ni", "Ni", "Ni", "Ni", "Ni", "Ni", "Mo", "Mo", "Mo", "Mo", "Mo", "Ni", "Ni", "Ni", "Ni", "Ni"], "cartesian_positions_angstrom": [[1.331, 1.594, -15.255], [2.557, 5.926, -15.224], [0.056, 8.171, -15.201], [5.124, 3.808, -15.217], [3.794, 10.359, -15.236], [6.047, 10.546, -14.42], [2.345, 8.278, -14.378], [4.772, 6.201, -14.311], [3.578, 1.793, -14.351], [1.105, 4.021, -14.308], [5.936, 2.07, -13.672], [4.593, 8.763, -13.651], [2.022, 10.76, -13.625], [0.785, 6.449, -13.613], [3.4, 4.171, -13.613], [0.637, 8.8, -12.793], [5.746, 4.621, -12.655], [2.92, 6.198, -12.656], [4.116, 0.149, -12.647], [1.788, 2.331, -12.644], [4.265, 2.573, -12.16], [0.181, 0.244, -12.139], [5.173, 7.114, -12.088], [2.94, 8.645, -12.003], [6.177, 5.336, -10.676], [3.036, 5.51, -10.615], [1.593, 2.647, -10.593], [3.316, 10.831, -10.58], [1.563, 8.235, -10.585], [4.727, 8.093, -10.435], [4.681, 2.732, -10.345], [0.077, 0.007, -10.309], [1.524, 4.491, -9.986], [4.584, 4.558, -9.858], [3.15, 1.731, -9.84], [1.683, 10.016, -9.848], [6.281, 1.846, -9.827], [0.064, 7.196, -9.892], [4.82, 9.917, -9.809], [3.112, 7.252, -9.801], [1.557, 4.514, -7.972], [4.686, 4.549, -7.899], [0.03, 7.226, -7.928], [3.133, 1.777, -7.875], [1.619, 9.97, -7.877], [3.137, 7.246, -7.868], [6.295, 1.818, -7.863], [4.746, 9.952, -7.854], [4.709, 2.714, -7.327], [0.03, -0.009, -7.319], [6.287, 5.418, -7.336], [1.573, 2.711, -7.316], [3.114, 5.428, -7.315], [4.736, 8.14, -7.316], [1.578, 8.163, -7.302], [3.175, 10.868, -7.282], [0.013, -0.007, -5.424], [3.159, -0.012, -5.401], [1.578, 2.722, -5.425], [-0.001, 5.433, -5.442], [4.716, 2.72, -5.431], [3.133, 5.436, -5.428], [1.57, 8.163, -5.418], [4.726, 8.15, -5.426], [4.734, 9.974, -4.757], [1.58, 9.982, -4.751], [0.001, 1.811, -4.763], [4.713, 4.532, -4.762], [3.149, 1.811, -4.755], [1.567, 4.53, -4.751], [0.004, 7.246, -4.754], [3.146, 7.254, -4.757], [4.718, 9.988, -2.798], [1.573, 9.988, -2.798], [0.0, 1.816, -2.798], [4.718, 4.54, -2.798], [3.145, 1.816, -2.798], [1.573, 4.54, -2.798], [0.0, 7.264, -2.798], [3.145, 7.264, -2.798], [0.0, 0.0, -2.226], [3.145, 0.0, -2.226], [1.573, 2.724, -2.226], [0.0, 5.448, -2.226], [4.718, 2.724, -2.226], [3.145, 5.448, -2.226], [1.573, 8.172, -2.226], [4.718, 8.172, -2.226], [0.0, 0.0, -0.334], [3.145, 0.0, -0.334], [1.573, 2.724, -0.334], [0.0, 5.448, -0.334], [4.718, 2.724, -0.334], [3.145, 5.448, -0.334], [1.573, 8.172, -0.334], [4.718, 8.172, -0.334], [4.718, 9.988, 0.334], [1.573, 9.988, 0.334], [0.0, 1.816, 0.334], [4.718, 4.54, 0.334], [3.145, 1.816, 0.334], [1.573, 4.54, 0.334], [0.0, 7.264, 0.334], [3.145, 7.264, 0.334], [4.718, 9.988, 2.3], [1.573, 9.988, 2.3], [0.0, 1.816, 2.3], [4.718, 4.54, 2.3], [3.145, 1.816, 2.3], [1.573, 4.54, 2.3], [0.0, 7.264, 2.3], [3.145, 7.264, 2.3], [0.0, 0.0, 2.872], [3.145, 0.0, 2.872], [1.573, 2.724, 2.872], [0.0, 5.448, 2.872], [4.718, 2.724, 2.872], [3.145, 5.448, 2.872], [1.573, 8.172, 2.872], [4.718, 8.172, 2.872], [0.003, 0.011, 4.762], [3.154, 0.002, 4.769], [1.568, 2.718, 4.773], [-0.005, 5.437, 4.764], [4.718, 2.724, 4.77], [3.147, 5.439, 4.76], [1.575, 8.173, 4.764], [4.725, 8.172, 4.756], [4.733, 9.986, 5.421], [1.572, 9.996, 5.418], [-0.008, 1.819, 5.455], [4.713, 4.534, 5.448], [3.147, 1.821, 5.439], [1.573, 4.538, 5.43], [0.001, 7.252, 5.417], [3.155, 7.255, 5.41], [3.164, 7.252, 7.356], [1.573, 4.536, 7.385], [4.752, 9.979, 7.379], [1.576, 9.999, 7.376], [3.144, 1.818, 7.407], [0.008, 7.239, 7.371], [4.704, 4.53, 7.418], [6.271, 1.82, 7.437], [1.592, 8.162, 7.887], [3.176, -0.015, 7.924], [4.73, 8.157, 7.943], [1.569, 2.735, 7.978], [6.291, 5.423, 7.972], [3.13, 5.454, 7.993], [0.01, 0.001, 8.004], [4.694, 2.733, 8.037], [1.616, 8.161, 9.742], [3.226, 10.847, 9.79], [4.756, 8.142, 9.826], [1.571, 2.749, 9.864], [3.099, 5.476, 9.888], [0.016, 5.396, 9.868], [0.036, 0.021, 9.94], [4.658, 2.758, 9.975], [0.104, 7.271, 10.432], [1.671, 9.927, 10.476], [3.023, 1.694, 10.545], [0.007, 1.912, 10.589], [3.153, 7.278, 10.628], [4.739, 9.919, 10.633], [4.684, 4.647, 10.659], [1.583, 4.539, 10.686], [0.241, 0.042, 12.137], [4.322, 2.564, 12.198], [5.268, 6.595, 12.327], [2.89, 9.022, 12.347], [2.581, 0.588, 12.887], [1.345, 6.891, 12.876], [3.773, 4.812, 12.984], [0.235, 2.438, 13.007], [5.135, 9.062, 13.012], [6.188, 4.854, 13.667], [2.395, 2.898, 13.726], [4.825, 0.6, 13.756], [1.078, 9.286, 13.795], [3.555, 7.181, 13.829], [0.85, 0.74, 14.608], [4.679, 3.01, 14.594], [5.911, 7.326, 14.606], [3.349, 9.652, 14.67], [2.079, 5.249, 14.623], [3.084, 1.123, 15.412], [4.399, 5.382, 15.38], [5.61, 9.74, 15.444], [0.63, 3.17, 15.435], [1.84, 7.594, 15.471], [5.374, 1.245, 16.2], [0.348, 5.579, 16.214], [1.595, 9.972, 16.257], [2.884, 3.477, 16.198], [4.129, 7.809, 16.219], [3.852, 10.214, 17.056], [5.134, 3.633, 17.03], [0.081, 8.002, 17.056], [1.34, 1.462, 17.054], [2.622, 5.83, 17.032], [6.126, 10.41, 17.895], [1.114, 3.87, 17.882], [2.363, 8.23, 17.896], [3.617, 1.703, 17.878], [4.877, 6.051, 17.872], [5.886, 1.922, 18.705], [0.861, 6.27, 18.692], [2.108, 10.643, 18.723], [3.38, 4.096, 18.697], [4.626, 8.458, 18.714], [4.368, 10.857, 19.544], [5.635, 4.312, 19.523], [0.592, 8.663, 19.532], [1.857, 2.132, 19.537], [3.118, 6.475, 19.531], [0.354, 0.188, 20.337], [1.624, 4.527, 20.335], [2.873, 8.894, 20.331], [4.132, 2.361, 20.34], [5.393, 6.71, 20.334], [5.122, 9.1, 21.157], [0.092, 2.562, 21.167], [1.354, 6.911, 21.153], [2.612, 0.39, 21.169], [3.883, 4.745, 21.166], [1.108, 9.329, 21.965], [2.369, 2.792, 21.994], [3.615, 7.153, 21.984], [4.894, 0.618, 22.005], [6.149, 4.961, 21.995], [0.869, 0.818, 22.836], [2.128, 5.182, 22.818], [3.37, 9.571, 22.811], [4.615, 3.026, 22.839], [5.884, 7.354, 22.818]]}}, {"contact_face": "(110)", "contact_strains_percent": [-2.4, -6.8], "area_angstrom2": 51.4, "formula": "Al24Ga30Mo12N54Ni45", "electron_barrier_eV": 2.36, "hole_barrier_eV": 1.82, "interface_energy_J_per_m2": 1.94, "rough_electron_barrier_at_the_opposite_face_eV": 1.97, "k_mesh": [4, 4, 1], "largest_force_eV_per_angstrom": 0.114, "relaxation_settled": true, "thickest_mixed_layer_angstrom": 0.0, "contact_atoms": 57, "contact_atoms_over_3.6_angstrom_from_the_semiconductors": 38, "structure_from_the_learned_potential": {"lattice_angstrom": [[-6.291, 0.0, 0.0], [1.573, -8.172, 0.0], [1.196, -1.965, 35.78]], "species": ["Ni", "Ni", "Ni", "Ni", "Mo", "Mo", "Mo", "Mo", "Ni", "Ni", "Ni", "Ni", "Ni", "Ni", "N", "N", "N", "N", "N", "N", "Ga", "Ga", "Ga", "Ga", "Ga", "Ga", "N", "N", "N", "N", "N", "N", "Al", "Al", "Al", "Al", "Al", "Al", "N", "N", "N", "N", "N", "N", "Ga", "Ga", "Ga", "Ga", "Ga", "Ga", "N", "N", "N", "N", "N", "N", "Al", "Al", "Al", "Al", "Al", "Al", "N", "N", "N", "N", "N", "N", "Ga", "Ga", "Ga", "Ga", "Ga", "Ga", "N", "N", "N", "N", "N", "N", "Al", "Al", "Al", "Al", "Al", "Al", "N", "N", "N", "N", "N", "N", "Ga", "Ga", "Ga", "Ga", "Ga", "Ga", "N", "N", "N", "N", "N", "N", "Al", "Al", "Al", "Al", "Al", "Al", "N", "N", "N", "N", "N", "N", "Ga", "Ga", "Ga", "Ga", "Ga", "Ga", "Ni", "Ni", "Ni", "Ni", "Ni", "Ni", "Ni", "Mo", "Mo", "Mo", "Mo", "Ni", "Ni", "Ni", "Ni", "Ni", "Ni", "Ni", "Ni", "Ni", "Ni", "Ni", "Ni", "Ni", "Ni", "Ni", "Ni", "Mo", "Mo", "Mo", "Mo", "Ni", "Ni", "Ni", "Ni", "Ni", "Ni", "Ni", "Ni", "Ni", "Ni", "Ni", "Ni"], "cartesian_positions_angstrom": [[-1.064, -4.801, -14.398], [-3.313, -6.933, -14.352], [-1.205, -1.088, -14.102], [-3.294, -2.946, -13.884], [-4.86, -5.082, -13.792], [-5.126, -1.012, -13.383], [-1.015, -7.099, -13.56], [-1.244, -2.981, -12.579], [1.182, -7.551, -12.518], [-2.761, -5.013, -12.569], [-2.881, -1.015, -12.322], [-5.042, -3.076, -12.23], [-0.269, -5.265, -12.157], [-2.78, -7.329, -11.917], [-4.717, -8.104, -10.615], [-3.086, -5.455, -10.625], [-3.192, -0.056, -10.546], [-1.532, -2.718, -10.573], [-4.735, -2.761, -10.408], [0.011, -5.45, -10.35], [-1.536, -0.871, -9.917], [-3.124, -3.65, -9.9], [-4.667, -6.325, -9.874], [-4.776, -0.936, -9.858], [-1.556, -6.371, -9.822], [0.0, -3.642, -9.762], [-1.575, -0.901, -7.946], [-3.133, -3.636, -7.922], [-4.701, -6.351, -7.902], [-4.732, -0.911, -7.906], [-1.577, -6.371, -7.89], [-0.011, -3.627, -7.842], [0.005, -5.457, -7.308], [-4.71, -2.725, -7.314], [1.57, -8.167, -7.321], [-3.154, -0.012, -7.322], [-3.141, -5.446, -7.305], [-1.581, -2.712, -7.309], [-3.146, -5.443, -5.424], [-4.712, -2.72, -5.431], [0.003, -5.451, -5.426], [-1.575, -2.715, -5.427], [-1.573, -8.175, -5.436], [-0.003, 0.001, -5.436], [-4.717, -6.357, -4.752], [0.002, -3.629, -4.76], [-1.573, -6.356, -4.755], [-3.144, -3.628, -4.749], [-4.72, -0.905, -4.757], [-1.572, -0.903, -4.751], [-4.718, -6.356, -2.798], [0.0, -3.632, -2.798], [-1.573, -6.356, -2.798], [-3.145, -3.632, -2.798], [-4.718, -0.908, -2.798], [-1.573, -0.908, -2.798], [-3.145, -5.448, -2.226], [-4.718, -2.724, -2.226], [0.0, -5.448, -2.226], [-1.573, -2.724, -2.226], [-1.573, -8.172, -2.226], [0.0, 0.0, -2.226], [-3.145, -5.448, -0.334], [-4.718, -2.724, -0.334], [0.0, -5.448, -0.334], [-1.573, -2.724, -0.334], [-1.573, -8.172, -0.334], [0.0, 0.0, -0.334], [-4.718, -6.356, 0.334], [0.0, -3.632, 0.334], [-1.573, -6.356, 0.334], [-3.145, -3.632, 0.334], [-4.718, -0.908, 0.334], [-1.573, -0.908, 0.334], [-4.718, -6.356, 2.3], [0.0, -3.632, 2.3], [-1.573, -6.356, 2.3], [-3.145, -3.632, 2.3], [-4.718, -0.908, 2.3], [-1.573, -0.908, 2.3], [-3.145, -5.448, 2.872], [-4.718, -2.724, 2.872], [0.0, -5.448, 2.872], [-1.573, -2.724, 2.872], [-1.573, -8.172, 2.872], [0.0, 0.0, 2.872], [-3.147, -5.449, 4.777], [-4.724, -2.722, 4.768], [0.004, -5.446, 4.768], [-1.575, -2.722, 4.767], [-1.572, -8.164, 4.765], [0.0, 0.003, 4.774], [-4.722, -6.354, 5.428], [-0.005, -3.632, 5.432], [-1.565, -6.356, 5.429], [-3.149, -3.625, 5.421], [-4.709, -0.905, 5.425], [-1.58, -0.906, 5.426], [-4.698, -0.909, 7.396], [-0.011, -3.634, 7.403], [-4.721, -6.364, 7.404], [-1.554, -6.362, 7.407], [-1.581, -0.908, 7.397], [-3.148, -3.621, 7.385], [-4.73, -2.724, 7.955], [1.58, -8.2, 7.931], [0.008, -5.439, 7.981], [-1.566, -8.17, 8.002], [-1.578, -2.717, 7.971], [-3.134, -5.441, 7.905], [-4.769, -2.724, 9.846], [0.024, -5.436, 9.914], [0.021, -0.083, 9.813], [-1.571, -8.158, 9.941], [-1.602, -2.694, 9.876], [-3.145, -5.423, 9.77], [-3.216, -3.618, 10.523], [-1.536, -0.913, 10.637], [-4.643, -6.461, 10.395], [-0.049, -3.574, 10.622], [-4.748, -0.959, 10.618], [-1.6, -6.257, 10.575], [-2.136, -3.87, 12.598], [-5.459, -5.262, 12.206], [-1.646, -8.069, 12.16], [-3.98, -2.083, 12.905], [-6.194, -3.364, 13.197], [-3.339, -6.176, 12.618], [-5.644, -7.713, 12.722], [-1.583, -1.765, 13.707], [-1.071, -5.864, 13.497], [-3.946, -4.116, 14.127], [-3.581, -8.264, 13.74], [-1.594, -4.029, 15.049], [-5.498, -2.096, 14.957], [-5.144, -6.174, 14.441], [-1.294, -8.045, 14.591], [-3.189, -2.108, 15.57], [-5.661, -4.251, 15.945], [-2.874, -6.209, 15.178], [-5.407, -8.323, 15.458], [-3.372, -4.301, 16.687], [-0.681, -6.229, 16.044], [-3.127, -8.367, 16.247], [-0.964, -2.29, 16.53], [-4.941, -2.366, 17.358], [-1.108, -4.437, 17.64], [-4.716, -6.404, 16.819], [-0.899, -8.435, 17.106], [-5.079, -4.563, 18.481], [-2.496, -6.482, 17.739], [-6.476, -0.425, 17.976], [-2.684, -2.443, 18.235], [-2.865, -4.656, 19.432], [-6.499, -6.598, 18.548], [-4.185, -0.505, 18.869], [-6.682, -2.604, 19.072], [-4.455, -2.7, 19.995], [-0.541, -4.787, 20.108], [-4.274, -6.759, 19.546], [-1.899, -0.513, 19.739], [-4.616, -4.914, 21.148], [-1.954, -6.772, 20.244], [-5.93, -0.824, 20.574], [-2.169, -2.732, 20.732]]}, "structure_relaxed_in_r2scan": {"lattice_angstrom": [[-6.291, 0.0, 0.0], [1.573, -8.172, 0.0], [1.221, -1.925, 35.91]], "species": ["Ni", "Ni", "Ni", "Ni", "Mo", "Mo", "Mo", "Mo", "Ni", "Ni", "Ni", "Ni", "Ni", "Ni", "N", "N", "N", "N", "N", "N", "Ga", "Ga", "Ga", "Ga", "Ga", "Ga", "N", "N", "N", "N", "N", "N", "Al", "Al", "Al", "Al", "Al", "Al", "N", "N", "N", "N", "N", "N", "Ga", "Ga", "Ga", "Ga", "Ga", "Ga", "N", "N", "N", "N", "N", "N", "Al", "Al", "Al", "Al", "Al", "Al", "N", "N", "N", "N", "N", "N", "Ga", "Ga", "Ga", "Ga", "Ga", "Ga", "N", "N", "N", "N", "N", "N", "Al", "Al", "Al", "Al", "Al", "Al", "N", "N", "N", "N", "N", "N", "Ga", "Ga", "Ga", "Ga", "Ga", "Ga", "N", "N", "N", "N", "N", "N", "Al", "Al", "Al", "Al", "Al", "Al", "N", "N", "N", "N", "N", "N", "Ga", "Ga", "Ga", "Ga", "Ga", "Ga", "Ni", "Ni", "Ni", "Ni", "Ni", "Ni", "Ni", "Mo", "Mo", "Mo", "Mo", "Ni", "Ni", "Ni", "Ni", "Ni", "Ni", "Ni", "Ni", "Ni", "Ni", "Ni", "Ni", "Ni", "Ni", "Ni", "Ni", "Mo", "Mo", "Mo", "Mo", "Ni", "Ni", "Ni", "Ni", "Ni", "Ni", "Ni", "Ni", "Ni", "Ni", "Ni", "Ni"], "cartesian_positions_angstrom": [[-1.063, -4.827, -14.407], [-3.297, -6.97, -14.344], [-1.153, -1.1, -14.12], [-3.324, -3.008, -13.888], [-4.88, -5.112, -13.84], [-5.11, -1.049, -13.396], [-0.989, -7.127, -13.616], [-1.251, -3.015, -12.624], [1.202, -7.529, -12.52], [-2.787, -5.06, -12.556], [-2.835, -1.036, -12.382], [-5.055, -3.127, -12.229], [-0.274, -5.295, -12.165], [-2.717, -7.377, -11.959], [-4.714, -8.102, -10.58], [-3.071, -5.449, -10.574], [-3.204, -0.034, -10.511], [-1.542, -2.721, -10.586], [-4.748, -2.75, -10.41], [0.019, -5.447, -10.348], [-1.545, -0.87, -9.944], [-3.129, -3.636, -9.91], [-4.659, -6.317, -9.872], [-4.777, -0.931, -9.856], [-1.546, -6.369, -9.811], [-0.016, -3.63, -9.778], [-1.575, -0.903, -7.945], [-3.136, -3.631, -7.912], [-4.698, -6.345, -7.888], [-4.734, -0.909, -7.887], [-1.572, -6.366, -7.863], [-0.014, -3.628, -7.836], [0.008, -5.453, -7.308], [-4.714, -2.724, -7.32], [1.567, -8.164, -7.327], [-3.152, -0.011, -7.327], [-3.138, -5.44, -7.307], [-1.582, -2.711, -7.315], [-3.142, -5.442, -5.415], [-4.714, -2.723, -5.423], [0.003, -5.45, -5.415], [-1.577, -2.714, -5.422], [-1.573, -8.176, -5.429], [-0.006, 0.002, -5.429], [-4.715, -6.355, -4.759], [-0.001, -3.629, -4.765], [-1.571, -6.358, -4.762], [-3.145, -3.627, -4.755], [-4.721, -0.907, -4.764], [-1.575, -0.903, -4.756], [-4.718, -6.356, -2.798], [0.0, -3.632, -2.798], [-1.573, -6.356, -2.798], [-3.145, -3.632, -2.798], [-4.718, -0.908, -2.798], [-1.573, -0.908, -2.798], [-3.145, -5.448, -2.226], [-4.718, -2.724, -2.226], [0.0, -5.448, -2.226], [-1.573, -2.724, -2.226], [-1.573, -8.172, -2.226], [0.0, 0.0, -2.226], [-3.145, -5.448, -0.334], [-4.718, -2.724, -0.334], [0.0, -5.448, -0.334], [-1.573, -2.724, -0.334], [-1.573, -8.172, -0.334], [0.0, 0.0, -0.334], [-4.718, -6.356, 0.334], [0.0, -3.632, 0.334], [-1.573, -6.356, 0.334], [-3.145, -3.632, 0.334], [-4.718, -0.908, 0.334], [-1.573, -0.908, 0.334], [-4.718, -6.356, 2.3], [0.0, -3.632, 2.3], [-1.573, -6.356, 2.3], [-3.145, -3.632, 2.3], [-4.718, -0.908, 2.3], [-1.573, -0.908, 2.3], [-3.145, -5.448, 2.872], [-4.718, -2.724, 2.872], [0.0, -5.448, 2.872], [-1.573, -2.724, 2.872], [-1.573, -8.172, 2.872], [0.0, 0.0, 2.872], [-3.151, -5.446, 4.764], [-4.725, -2.722, 4.761], [-0.006, -5.445, 4.758], [-1.578, -2.72, 4.759], [-1.575, -8.171, 4.757], [-0.006, -0.001, 4.762], [-4.728, -6.356, 5.424], [-0.009, -3.63, 5.425], [-1.575, -6.358, 5.424], [-3.149, -3.626, 5.424], [-4.719, -0.903, 5.425], [-1.581, -0.906, 5.433], [-4.719, -0.902, 7.378], [-0.018, -3.632, 7.378], [-4.738, -6.362, 7.378], [-1.58, -6.361, 7.376], [-1.589, -0.905, 7.391], [-3.155, -3.622, 7.378], [-4.739, -2.719, 7.946], [1.565, -8.183, 7.954], [-0.017, -5.445, 7.966], [-1.583, -8.165, 7.99], [-1.582, -2.717, 7.978], [-3.157, -5.448, 7.921], [-4.775, -2.722, 9.823], [-0.036, -5.454, 9.863], [0.01, -0.041, 9.84], [-1.585, -8.152, 9.894], [-1.59, -2.701, 9.878], [-3.175, -5.442, 9.785], [-3.216, -3.624, 10.494], [-1.559, -0.897, 10.62], [-4.714, -6.408, 10.489], [-0.034, -3.629, 10.617], [-4.74, -0.941, 10.596], [-1.631, -6.293, 10.607], [-2.26, -3.91, 12.621], [-5.198, -5.063, 12.392], [-1.621, -8.182, 12.256], [-4.147, -2.262, 12.754], [-6.345, -3.24, 13.116], [-3.257, -6.294, 12.725], [-5.625, -7.638, 12.763], [-1.78, -1.723, 13.687], [-0.954, -5.778, 13.532], [-3.914, -4.136, 14.318], [-3.557, -8.395, 13.798], [-1.541, -3.954, 15.04], [-5.542, -2.197, 15.002], [-5.078, -6.228, 14.537], [-1.272, -7.952, 14.65], [-3.202, -2.071, 15.638], [-5.633, -4.284, 16.093], [-2.824, -6.172, 15.267], [-5.412, -8.393, 15.495], [-3.312, -4.295, 16.805], [-0.646, -6.228, 16.123], [-3.121, -8.376, 16.289], [-0.967, -2.315, 16.658], [-4.921, -2.36, 17.439], [-1.091, -4.459, 17.768], [-4.677, -6.42, 16.913], [-0.884, -8.442, 17.191], [-5.062, -4.578, 18.588], [-2.462, -6.489, 17.832], [-6.46, -0.422, 18.059], [-2.662, -2.458, 18.355], [-2.834, -4.68, 19.529], [-6.454, -6.607, 18.646], [-4.163, -0.523, 18.941], [-6.649, -2.599, 19.172], [-4.41, -2.703, 20.098], [-0.524, -4.764, 20.248], [-4.244, -6.762, 19.638], [-1.87, -0.527, 19.847], [-4.585, -4.897, 21.248], [-1.924, -6.798, 20.348], [-5.88, -0.817, 20.666], [-2.125, -2.75, 20.866]]}}, {"contact_face": "(110)", "contact_strains_percent": [-2.4, -6.8], "area_angstrom2": 51.4, "formula": "Al24Ga30Mo12N54Ni47", "electron_barrier_eV": 1.9, "hole_barrier_eV": 2.28, "interface_energy_J_per_m2": 1.87, "rough_electron_barrier_at_the_opposite_face_eV": 1.88, "k_mesh": [4, 4, 1], "largest_force_eV_per_angstrom": 0.117, "relaxation_settled": true, "thickest_mixed_layer_angstrom": 0.0, "contact_atoms": 59, "contact_atoms_over_3.6_angstrom_from_the_semiconductors": 41, "structure_from_the_learned_potential": {"lattice_angstrom": [[-6.291, 0.0, 0.0], [1.573, -8.172, 0.0], [1.319, -3.352, 36.259]], "species": ["Ni", "Ni", "Ni", "Ni", "Mo", "Mo", "Mo", "Mo", "Ni", "Ni", "Ni", "Ni", "Ni", "N", "N", "N", "N", "N", "N", "Ga", "Ga", "Ga", "Ga", "Ga", "Ga", "N", "N", "N", "N", "N", "N", "Al", "Al", "Al", "Al", "Al", "Al", "N", "N", "N", "N", "N", "N", "Ga", "Ga", "Ga", "Ga", "Ga", "Ga", "N", "N", "N", "N", "N", "N", "Al", "Al", "Al", "Al", "Al", "Al", "N", "N", "N", "N", "N", "N", "Ga", "Ga", "Ga", "Ga", "Ga", "Ga", "N", "N", "N", "N", "N", "N", "Al", "Al", "Al", "Al", "Al", "Al", "N", "N", "N", "N", "N", "N", "Ga", "Ga", "Ga", "Ga", "Ga", "Ga", "N", "N", "N", "N", "N", "N", "Al", "Al", "Al", "Al", "Al", "Al", "N", "N", "N", "N", "N", "N", "Ga", "Ga", "Ga", "Ga", "Ga", "Ga", "Ni", "Ni", "Ni", "Ni", "Ni", "Ni", "Ni", "Ni", "Ni", "Ni", "Mo", "Mo", "Mo", "Mo", "Ni", "Ni", "Ni", "Ni", "Ni", "Ni", "Ni", "Ni", "Ni", "Ni", "Ni", "Ni", "Ni", "Ni", "Ni", "Ni", "Mo", "Mo", "Mo", "Mo", "Ni", "Ni", "Ni", "Ni", "Ni", "Ni", "Ni", "Ni", "Ni", "Ni", "Ni", "Ni"], "cartesian_positions_angstrom": [[-5.171, -0.808, -14.344], [-1.222, -6.825, -14.24], [-4.95, -4.611, -13.937], [-2.858, -2.663, -13.738], [-1.321, -0.596, -13.704], [-0.945, -4.702, -13.03], [-3.47, -6.708, -13.408], [-4.892, -2.587, -12.532], [0.504, -6.49, -12.509], [-3.21, -4.673, -12.241], [-3.454, -0.411, -12.493], [-1.147, -2.52, -12.121], [-5.919, -0.344, -12.082], [-4.707, -2.744, -10.525], [-0.053, -5.474, -10.748], [-3.152, -5.388, -10.495], [-3.166, -0.048, -10.588], [-1.534, -2.694, -10.333], [1.582, -8.161, -10.328], [-1.591, -6.386, -9.977], [0.013, -3.708, -9.867], [-3.114, -3.607, -9.794], [-4.735, -6.3, -9.91], [-1.604, -0.863, -9.816], [-4.683, -0.911, -9.786], [0.015, -3.658, -7.908], [-1.574, -6.364, -7.959], [-3.145, -3.624, -7.864], [-4.729, -6.337, -7.929], [-1.583, -0.894, -7.862], [-4.712, -0.921, -7.855], [1.568, -8.157, -7.325], [-1.56, -2.719, -7.317], [-0.01, -5.465, -7.322], [-3.143, -5.456, -7.338], [-1.573, -8.16, -7.297], [-4.719, -2.736, -7.287], [-3.145, -5.451, -5.443], [-4.722, -2.727, -5.412], [-0.006, -5.453, -5.434], [-1.567, -2.725, -5.429], [-1.576, -8.166, -5.416], [0.0, 0.007, -5.433], [-4.718, -6.353, -4.759], [-0.002, -3.638, -4.752], [-1.577, -6.353, -4.751], [-3.141, -3.635, -4.759], [-4.722, -0.905, -4.755], [-1.571, -0.906, -4.76], [-4.718, -6.356, -2.798], [0.0, -3.632, -2.798], [-1.573, -6.356, -2.798], [-3.145, -3.632, -2.798], [-4.718, -0.908, -2.798], [-1.573, -0.908, -2.798], [-3.145, -5.448, -2.226], [-4.718, -2.724, -2.226], [0.0, -5.448, -2.226], [-1.573, -2.724, -2.226], [-1.573, -8.172, -2.226], [0.0, 0.0, -2.226], [-3.145, -5.448, -0.334], [-4.718, -2.724, -0.334], [0.0, -5.448, -0.334], [-1.573, -2.724, -0.334], [-1.573, -8.172, -0.334], [0.0, 0.0, -0.334], [-4.718, -6.356, 0.334], [0.0, -3.632, 0.334], [-1.573, -6.356, 0.334], [-3.145, -3.632, 0.334], [-4.718, -0.908, 0.334], [-1.573, -0.908, 0.334], [-4.718, -6.356, 2.3], [0.0, -3.632, 2.3], [-1.573, -6.356, 2.3], [-3.145, -3.632, 2.3], [-4.718, -0.908, 2.3], [-1.573, -0.908, 2.3], [-3.145, -5.448, 2.872], [-4.718, -2.724, 2.872], [0.0, -5.448, 2.872], [-1.573, -2.724, 2.872], [-1.573, -8.172, 2.872], [0.0, 0.0, 2.872], [-3.145, -5.445, 4.77], [-4.714, -2.721, 4.772], [-0.002, -5.449, 4.772], [-1.576, -2.72, 4.767], [-1.576, -8.173, 4.768], [-0.002, -0.001, 4.774], [-4.716, -6.355, 5.423], [-0.002, -3.626, 5.415], [-1.576, -6.36, 5.425], [-3.142, -3.63, 5.432], [-4.718, -0.906, 5.433], [-1.579, -0.907, 5.43], [-0.0, -3.621, 7.374], [-1.576, -6.366, 7.396], [-3.134, -3.63, 7.411], [-4.72, -0.906, 7.412], [-4.713, -6.353, 7.399], [-1.583, -0.909, 7.403], [-0.008, -5.435, 7.915], [1.558, -8.175, 7.947], [-4.721, -2.73, 7.95], [-3.134, -5.447, 7.96], [-1.556, -2.719, 7.975], [-3.146, -0.002, 7.989], [-0.015, -5.421, 9.789], [-4.731, -2.735, 9.844], [-3.124, -5.445, 9.868], [-1.524, -2.715, 9.894], [1.539, -8.18, 9.856], [-3.148, -0.007, 9.909], [-4.764, -6.337, 10.421], [-1.557, -0.944, 10.652], [-4.766, -0.937, 10.52], [-1.489, -6.336, 10.581], [-3.135, -3.558, 10.528], [0.051, -3.666, 10.634], [-3.225, -5.421, 11.997], [0.737, -7.436, 12.43], [-3.289, -0.08, 12.224], [-1.436, -3.694, 12.623], [-5.497, -0.999, 12.862], [-5.437, -4.927, 12.843], [-1.282, -6.106, 13.28], [-3.677, -2.733, 12.951], [-1.513, -1.334, 13.362], [-3.701, -6.985, 13.881], [0.276, -3.011, 14.173], [-2.949, -4.684, 14.264], [0.24, -7.128, 14.77], [-3.684, -0.743, 14.514], [-6.065, -0.803, 15.323], [-2.066, -6.769, 15.704], [-4.955, -5.044, 15.272], [-2.081, -2.692, 15.198], [-4.373, -2.719, 15.975], [-1.985, -0.64, 16.372], [-4.271, -6.865, 16.594], [-0.869, -4.744, 15.731], [-4.278, -0.534, 17.114], [-0.262, -6.608, 17.328], [-3.007, -4.695, 16.75], [-0.369, -2.612, 16.832], [-2.67, -2.506, 17.754], [-6.526, -0.469, 18.038], [-2.537, -6.542, 18.274], [-5.221, -4.565, 17.534], [-2.516, -0.319, 18.894], [-4.846, -6.436, 19.135], [-1.159, -4.459, 18.349], [-4.968, -2.376, 18.602], [-3.206, -8.371, 19.746], [-0.792, -6.285, 20.06], [-3.432, -4.368, 19.218], [-0.965, -2.288, 19.507], [-3.247, -2.229, 20.365], [0.849, -8.282, 20.659], [-3.109, -6.194, 20.777], [0.615, -4.246, 20.146], [-1.404, -8.189, 21.44], [-5.34, -6.147, 21.821], [-1.711, -4.166, 20.872], [-5.483, -2.021, 21.208]]}, "structure_relaxed_in_r2scan": {"lattice_angstrom": [[-6.291, 0.0, 0.0], [1.573, -8.172, 0.0], [1.305, -3.39, 36.294]], "species": ["Ni", "Ni", "Ni", "Ni", "Mo", "Mo", "Mo", "Mo", "Ni", "Ni", "Ni", "Ni", "Ni", "N", "N", "N", "N", "N", "N", "Ga", "Ga", "Ga", "Ga", "Ga", "Ga", "N", "N", "N", "N", "N", "N", "Al", "Al", "Al", "Al", "Al", "Al", "N", "N", "N", "N", "N", "N", "Ga", "Ga", "Ga", "Ga", "Ga", "Ga", "N", "N", "N", "N", "N", "N", "Al", "Al", "Al", "Al", "Al", "Al", "N", "N", "N", "N", "N", "N", "Ga", "Ga", "Ga", "Ga", "Ga", "Ga", "N", "N", "N", "N", "N", "N", "Al", "Al", "Al", "Al", "Al", "Al", "N", "N", "N", "N", "N", "N", "Ga", "Ga", "Ga", "Ga", "Ga", "Ga", "N", "N", "N", "N", "N", "N", "Al", "Al", "Al", "Al", "Al", "Al", "N", "N", "N", "N", "N", "N", "Ga", "Ga", "Ga", "Ga", "Ga", "Ga", "Ni", "Ni", "Ni", "Ni", "Ni", "Ni", "Ni", "Ni", "Ni", "Ni", "Mo", "Mo", "Mo", "Mo", "Ni", "Ni", "Ni", "Ni", "Ni", "Ni", "Ni", "Ni", "Ni", "Ni", "Ni", "Ni", "Ni", "Ni", "Ni", "Ni", "Mo", "Mo", "Mo", "Mo", "Ni", "Ni", "Ni", "Ni", "Ni", "Ni", "Ni", "Ni", "Ni", "Ni", "Ni", "Ni"], "cartesian_positions_angstrom": [[-5.144, -0.796, -14.35], [-1.208, -6.8, -14.207], [-4.947, -4.616, -13.936], [-2.822, -2.627, -13.715], [-1.28, -0.584, -13.742], [-0.895, -4.68, -12.997], [-3.444, -6.698, -13.438], [-4.875, -2.576, -12.547], [0.522, -6.53, -12.501], [-3.201, -4.688, -12.243], [-3.411, -0.399, -12.488], [-1.1, -2.472, -12.118], [-5.891, -0.337, -12.086], [-4.713, -2.743, -10.521], [-0.064, -5.477, -10.737], [-3.152, -5.394, -10.49], [-3.186, -0.056, -10.556], [-1.53, -2.702, -10.334], [1.559, -8.15, -10.342], [-1.598, -6.392, -9.969], [0.016, -3.708, -9.87], [-3.115, -3.603, -9.807], [-4.743, -6.293, -9.908], [-1.615, -0.869, -9.813], [-4.706, -0.921, -9.788], [0.012, -3.661, -7.898], [-1.579, -6.367, -7.947], [-3.15, -3.625, -7.867], [-4.733, -6.339, -7.922], [-1.59, -0.898, -7.855], [-4.724, -0.924, -7.85], [1.561, -8.159, -7.322], [-1.564, -2.723, -7.318], [-0.015, -5.465, -7.319], [-3.147, -5.454, -7.337], [-1.581, -8.163, -7.298], [-4.725, -2.739, -7.286], [-3.147, -5.452, -5.438], [-4.723, -2.728, -5.406], [-0.008, -5.454, -5.426], [-1.569, -2.725, -5.425], [-1.58, -8.168, -5.412], [-0.002, 0.007, -5.427], [-4.72, -6.353, -4.759], [-0.004, -3.639, -4.753], [-1.579, -6.355, -4.753], [-3.143, -3.636, -4.76], [-4.725, -0.906, -4.756], [-1.574, -0.906, -4.76], [-4.718, -6.356, -2.798], [0.0, -3.632, -2.798], [-1.573, -6.356, -2.798], [-3.145, -3.632, -2.798], [-4.718, -0.908, -2.798], [-1.573, -0.908, -2.798], [-3.145, -5.448, -2.226], [-4.718, -2.724, -2.226], [0.0, -5.448, -2.226], [-1.573, -2.724, -2.226], [-1.573, -8.172, -2.226], [0.0, 0.0, -2.226], [-3.145, -5.448, -0.334], [-4.718, -2.724, -0.334], [0.0, -5.448, -0.334], [-1.573, -2.724, -0.334], [-1.573, -8.172, -0.334], [0.0, 0.0, -0.334], [-4.718, -6.356, 0.334], [0.0, -3.632, 0.334], [-1.573, -6.356, 0.334], [-3.145, -3.632, 0.334], [-4.718, -0.908, 0.334], [-1.573, -0.908, 0.334], [-4.718, -6.356, 2.3], [0.0, -3.632, 2.3], [-1.573, -6.356, 2.3], [-3.145, -3.632, 2.3], [-4.718, -0.908, 2.3], [-1.573, -0.908, 2.3], [-3.145, -5.448, 2.872], [-4.718, -2.724, 2.872], [0.0, -5.448, 2.872], [-1.573, -2.724, 2.872], [-1.573, -8.172, 2.872], [0.0, 0.0, 2.872], [-3.149, -5.443, 4.766], [-4.718, -2.719, 4.768], [-0.006, -5.448, 4.768], [-1.579, -2.718, 4.764], [-1.58, -8.171, 4.766], [-0.005, 0.001, 4.77], [-4.72, -6.352, 5.423], [-0.005, -3.625, 5.413], [-1.582, -6.358, 5.423], [-3.147, -3.628, 5.43], [-4.723, -0.904, 5.431], [-1.582, -0.904, 5.427], [-0.01, -3.623, 7.366], [-1.589, -6.362, 7.386], [-3.146, -3.628, 7.399], [-4.731, -0.903, 7.402], [-4.723, -6.349, 7.389], [-1.592, -0.902, 7.392], [-0.02, -5.435, 7.92], [1.55, -8.168, 7.952], [-4.733, -2.728, 7.956], [-3.147, -5.442, 7.968], [-1.568, -2.715, 7.967], [-3.159, 0.003, 7.986], [-0.032, -5.43, 9.789], [-4.746, -2.736, 9.842], [-3.137, -5.435, 9.865], [-1.537, -2.7, 9.865], [1.54, -8.166, 9.855], [-3.162, -0.004, 9.896], [-4.77, -6.323, 10.446], [-1.565, -0.933, 10.632], [-4.772, -0.939, 10.539], [-1.516, -6.34, 10.597], [-3.135, -3.539, 10.541], [0.021, -3.668, 10.628], [-3.243, -5.358, 12.026], [0.733, -7.466, 12.427], [-3.284, -0.123, 12.27], [-1.398, -3.698, 12.638], [-5.47, -1.006, 12.866], [-5.452, -4.936, 12.865], [-1.285, -6.125, 13.247], [-3.65, -2.734, 12.963], [-1.486, -1.368, 13.32], [-3.694, -6.992, 13.872], [0.302, -3.024, 14.204], [-2.931, -4.683, 14.285], [0.24, -7.12, 14.76], [-3.674, -0.753, 14.542], [-6.064, -0.81, 15.297], [-2.069, -6.769, 15.682], [-4.919, -5.084, 15.291], [-2.047, -2.675, 15.175], [-4.344, -2.736, 15.978], [-1.968, -0.62, 16.379], [-4.255, -6.879, 16.623], [-0.843, -4.745, 15.755], [-4.27, -0.545, 17.118], [-0.249, -6.6, 17.331], [-2.987, -4.677, 16.765], [-0.362, -2.602, 16.865], [-2.663, -2.504, 17.783], [-6.509, -0.48, 18.067], [-2.501, -6.543, 18.289], [-5.212, -4.572, 17.546], [-2.493, -0.316, 18.906], [-4.809, -6.435, 19.147], [-1.149, -4.466, 18.381], [-4.951, -2.389, 18.628], [-3.176, -8.378, 19.77], [-0.772, -6.294, 20.063], [-3.426, -4.378, 19.247], [-0.958, -2.285, 19.532], [-3.231, -2.223, 20.393], [0.856, -8.29, 20.671], [-3.078, -6.235, 20.829], [0.631, -4.26, 20.165], [-1.382, -8.178, 21.51], [-5.334, -6.169, 21.846], [-1.701, -4.164, 20.9], [-5.479, -2.038, 21.231]]}}], "run_times": ["structure search with the learned potential PET-MAD, 5 runs (112 to 237 atoms): 690 to 1,469 s each on 16 vCPUs (AMD EPYC).", "r²SCAN relaxation in our DFT code, 3 runs (165 to 237 atoms): 143 to 569 s each on 16 vCPUs (AMD EPYC).", "r²SCAN single point in our DFT code (237 atoms): 1,481 s on 60 vCPUs (AMD EPYC).", "r²SCAN single point in our DFT code, 2 runs (165 to 167 atoms): 191 to 211 s each on 16 vCPUs (AMD EPYC)."]}